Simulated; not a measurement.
{"formula": "Mn3In2Sb3O14", "space_group": "C2/m", "property": "surface energy and band edges", "of": {"face": "(2 0 -1)", "terminations": ["O (out of 3 O), with O at 1.36 Å beneath it as cut", "2 O (out of 3 O), with O at 0.23 Å beneath it as cut"]}, "method": {"name": "r²SCAN+U (U = 1.7 eV on Mn) on a slab, with HSE06 for the band edges that are marked so", "program": "dft"}, "notes": ["The cut shares one plane's atoms unevenly between the two sides, and a face that ends in a whole plane can have very different values.", "The cut breaks 8.9 In–O (2.35 to 2.57 Å), 6.7 Mn–O (2.15 to 2.36 Å) and 4.5 Sb–O (1.96 Å) bonds per nm², for the two new faces together.", "The slab's two sides differ, so its energy and stress are their means, and any pair of numbers is in the order of the terminations.", "In the slab's middle, the orbitals that have a U started from the crystal's own filling. Near its faces they went on from a thinner slab's, which had started from that too. The free atoms were slightly shaken. The outer ions' other fillings weren't searched, and one may lie lower.", "The slab is bare and stoichiometric. A learned potential (PET-OMat) chose its cut and starting positions, from which r²SCAN+U relaxed it, with its middle held.", "The values leave out spin–orbit coupling.", "The remaining notes are on the crystal's structure and ground state.", "In our tests on oxides of divalent Mn or Ni, the gap in r²SCAN with a U was mostly too narrow, by up to 1.8 eV.", "r²SCAN+U can choose the wrong magnetic order, or give one to a crystal that really has none."], "caution": "Some of these results are doubtful; see the notes after them.", "structure": {"cell": {"a": 12.165, "b": 7.097, "c": 7.252, "beta": 124.18}, "sites": [["Mn", "2a", 0, 0, 0], ["Mn", "2b", 0, 0.5, 0], ["Mn", "2c", 0, 0, 0.5], ["In", "4f", 0.25, 0.25, 0.5], ["Sb", "2d", 0, 0.5, 0.5], ["Sb", "4e", 0.25, 0.25, 0], ["O", "4i", 0.1271, 0, 0.3815], ["O", "4i", 0.1701, 0, 0.9372], ["O", "4i", 0.4034, 0, 0.6392], ["O", "8j", 0.119, 0.289, 0.6782], ["O", "8j", 0.1285, 0.3009, 0.0901]], "relaxed_in": "r²SCAN+U (U = 1.7 eV on Mn)", "starting_structure": "a calculated one from the Materials Project", "slab": {"atoms": 66, "thickness_A": 17.3, "surface_cell": {"a": 7.1, "b": 7.25, "gamma": 119.3}}}, "values": {"mean_surface_energy_J_per_m2": null, "ionisation_energy_eV": null, "electron_affinity_eV": null}, "ground_state": {"method": "r²SCAN+U", "program": "dft", "energy_above_hull_meV_per_atom": 40, "magnetic_order": "ferrimagnetic", "kind_of_order_is_decided_in_this_method": false}, "notes_on_the_results": {"notes": ["The slab, or the cell that it's set against, may not have kept the crystal's state of spins and orbitals, since the slab has under a quarter of that cell's gap. So its figures are unreliable, and none is given as a value.", "The remaining notes are on the crystal's structure and ground state.", "The magnetic order is undecided, since the lowest states are too close to rank with confidence."], "on_the_method": {"known_error": "None applies, since it gives no value."}}, "run_times": {"this_property": ["The learned potential PET-OMat, first guess at the structure, which DFT may not use (22 atoms): 11 s on 4 vCPUs (AMD EPYC).", "The learned potential PET-OMat, screening and relaxations of candidate slabs, 3 runs (at most 96 atoms): from 4.5 min to 11 min (both of those: 1 face) on 16 vCPUs, summing to 26 min.", "r²SCAN+U single point, 30 runs (spin-polarised): from 12 s (44 atoms, 30 k-points) to 30 min (66 atoms, 64 k-points, cell with vacuum) on 16 vCPUs, summing to 2.9 h.", "r²SCAN+U single point, 3 runs (22 atoms, 45 k-points, spin-polarised): 32 to 63 s each on 4 vCPUs (Intel Xeon), summing to 2.2 min.", "r²SCAN+U single point, 4 runs (132 atoms, 40 k-points, spin-polarised, cell with vacuum): 13 to 33 min each on 32 vCPUs (Intel Xeon), summing to 85 min.", "r²SCAN+U relaxation in a fixed cell, 15 runs (spin-polarised): from 53 s (44 atoms, 30 k-points, 6 steps) to 15 min (88 atoms, 18 k-points, cell with vacuum, 5 steps) on 16 vCPUs, summing to 90 min.", "r²SCAN+U relaxation in a fixed cell, 4 runs (spin-polarised): from 11 min (44 atoms, 480 k-points, 9 steps) to 18 min (132 atoms, 18 k-points, cell with vacuum, 15 steps) on 32 vCPUs, summing to 53 min.", "HSE06 single point (22 atoms, 3×3×3 k-mesh, spin-polarised): 19 s on 16 vCPUs (AMD EPYC).", "r²SCAN+U single point with band energies (22 atoms, 3×3×3 k-mesh, bands at 1 k-point, spin-polarised): 23 s on 4 vCPUs (Intel Xeon).", "r²SCAN+U single point with band energies (132 atoms, 12 k-points, bands at 17 k-points, spin-polarised, cell with vacuum): 19 min on 16 vCPUs (Intel Xeon).", "HSE06 single point, unfinished, 3 runs (88 atoms, 6 k-points, spin-polarised, cell with vacuum): 5.0 to 10 h each on 32 vCPUs (Intel Xeon), summing to 20 h.", "HSE06 single point (44 atoms, 9 k-points, spin-polarised, cell with vacuum): 88 min on 16 vCPUs (Intel Xeon).", "Together these used 820 vCPU-hours.", "These runs were for 7 cuts of its faces together."]}}